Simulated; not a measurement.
{"series": "Defects between the atoms in Si, at a charge of +2, as scatterers of heat", "what_changes": "the guest", "about": "These values are gathered from the members' own records, and the series may have further members that aren't given here. A pair of members is compared in the methods that have both. The methods disagree on it if two put it in opposite orders, each by more than any stated margin, and it's otherwise too close to tell if one is within that margin. Signs are counted likewise. A percentage is null where the mean size is within the margin. Agreement between methods doesn't show that they're right.", "quantities": [{"quantity": "the thermal resistivity that 1e20 defects per cm³ add at 300 K, in m K/kW", "methods_and_checks": ["Each value is from VASP's force constants in that method, our T-matrix for one defect, and phono3py's Boltzmann equation, with our own sum over the three lowest branches. HSE06 and PBEsol take part of their force constants from r²SCAN, so the three aren't independent. Scattering by free carriers is left out, and for dopants that give them the measured added resistivity is typically four times r²SCAN's. For other impurities r²SCAN's is typically off by a factor of 1.6, either way. Both missed our pass mark of 1.5. Defects nearly always lower the conductivity, so the tally of signs says little here."], "members": [{"member": "Mg", "r²SCAN": 2.8, "HSE06": 2.63, "PBEsol": 2.98}, {"member": "Al", "r²SCAN": 3.34, "HSE06": 3.21, "PBEsol": 3.43}, {"member": "V", "r²SCAN": 4.54, "HSE06": 4.49, "PBEsol": 4.47}, {"member": "Ta", "r²SCAN": 16.4, "HSE06": 16.1, "PBEsol": 18.6}], "agreement": {"all methods": {"on_each_member's_sign": {"agree": 4, "disagree": 0}, "on_each_pair's_order": {"agree": 6, "disagree": 0}}, "HSE06 against r²SCAN": {"on_each_member's_sign": {"agree": 4, "disagree": 0}, "on_each_pair's_order": {"agree": 6, "disagree": 0}, "mean_difference": -0.162, "mean_absolute_difference_as_percent_of_the_mean_size": 2.4, "mean_absolute_difference_in_changes_between_members_as_percent_of_their_mean_size": 1.9}, "PBEsol against r²SCAN": {"on_each_member's_sign": {"agree": 4, "disagree": 0}, "on_each_pair's_order": {"agree": 6, "disagree": 0}, "mean_difference": 0.6, "mean_absolute_difference_as_percent_of_the_mean_size": 9.4, "mean_absolute_difference_in_changes_between_members_as_percent_of_their_mean_size": 16.4}}}, {"quantity": "the fall in the conductivity, as a mean over directions, at 300 K with 1e20 defects per cm³, in per cent", "methods_and_checks": ["Each value is from VASP's force constants in that method, our T-matrix for one defect, and phono3py's Boltzmann equation, with our own sum over the three lowest branches. HSE06 and PBEsol take part of their force constants from r²SCAN, so the three aren't independent. Scattering by free carriers is left out, and for dopants that give them the measured added resistivity is typically four times r²SCAN's. For other impurities r²SCAN's is typically off by a factor of 1.6, either way. Both missed our pass mark of 1.5. Defects nearly always lower the conductivity, so the tally of signs says little here."], "members": [{"member": "Mg", "r²SCAN": 30.7, "HSE06": 30.6, "PBEsol": 27.5}, {"member": "Al", "r²SCAN": 34.6, "HSE06": 35.0, "PBEsol": 30.4}, {"member": "V", "r²SCAN": 41.9, "HSE06": 42.9, "PBEsol": 36.3}, {"member": "Ta", "r²SCAN": 72.3, "HSE06": 72.9, "PBEsol": 70.3}], "agreement": {"margin": 1.0, "all methods": {"on_each_member's_sign": {"agree": 4, "disagree": 0}, "on_each_pair's_order": {"agree": 6, "disagree": 0}}, "HSE06 against r²SCAN": {"on_each_member's_sign": {"agree": 4, "disagree": 0}, "on_each_pair's_order": {"agree": 6, "disagree": 0}, "mean_difference": 0.475, "mean_absolute_difference_as_percent_of_the_mean_size": 1.2, "mean_absolute_difference_in_changes_between_members_as_percent_of_their_mean_size": 2.6}, "PBEsol against r²SCAN": {"on_each_member's_sign": {"agree": 4, "disagree": 0}, "on_each_pair's_order": {"agree": 6, "disagree": 0}, "mean_difference": -3.75, "mean_absolute_difference_as_percent_of_the_mean_size": 8.4, "mean_absolute_difference_in_changes_between_members_as_percent_of_their_mean_size": 8.9}}}]}